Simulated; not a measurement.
{"formula": "TiRhPtCu", "space_group": "F-43m", "property": "orbital make-up of the electronic states", "method": {"name": "r²SCAN, with Löwdin's projections of the states", "program": "our DFT code", "known_error": "In our tests on 61 crystals, our DFT code and VASP agreed within 0.05 eV on a centre and 1 point on a share nine times in ten, but another choice of orbitals often changes a share by 10 to 60% of itself, and typically moves a centre by 0.1 eV, or by 0.3 for an early metal's d and 0.7 for a metal's p."}, "notes": ["Our DFT code projects the states on free atoms' orbitals, made orthogonal by Löwdin's method, and our own script averages over energy, so counts and shares are approximate.", "A shell's centre is the mean energy of the middle 80% of its filled states, over all its element's atoms, and its marks are the means around their 10% and 90% points. Its count includes its share of the bonds, so a formally empty shell has one too.", "Energies are from the Fermi level, and states are counted down to −12 eV, or −17 for Ti 3d. A shell may have gaps between its marks, so its centre is a mean and needn't be a level. Weight in a distant band can pull a mark far out, and the centre too.", "Densities of states are of both spins, and are converged to about 5%, except beside narrow peaks and in dips. Those at the Fermi level are averaged over about 0.1 eV, so beside a steep edge they take in its tail.", "The rest of the states lies in shells that aren't named, such as most elements' outer s, or in no orbital, as between the atoms. Most metals' empty p shells aren't projected on, so their neighbours' counts and shares take in part of that weight.", "These states are calculated without spin–orbit coupling, which would split Pt 5d."], "values": {"filled_shells": {"Ti 3d": {"electrons_per_atom": 2.7, "centre_eV": -3.1, "lower_mark_eV": -5.7, "upper_mark_eV": -0.7}, "Rh 4d": {"electrons_per_atom": 8.4, "centre_eV": -3.0, "lower_mark_eV": -5.3, "upper_mark_eV": -1.2}, "Pt 5d": {"electrons_per_atom": 9.0, "centre_eV": -4.33, "lower_mark_eV": -5.7, "upper_mark_eV": -1.8}, "Cu 3d": {"electrons_per_atom": 9.7, "centre_eV": -2.68, "lower_mark_eV": -4.7, "upper_mark_eV": -1.4}}, "states_at_the_fermi_level_per_eV_per_atom": 0.28, "mean_states_per_eV_per_atom_in_ranges_from_the_fermi_level": {"−1.5 to 0 eV": 0.76, "−0.3 to 0 eV": 0.15, "0 to 0.3 eV": 0.53, "0 to 1.5 eV": 0.81}, "shares_at_the_fermi_level_percent": {"Ti 3d": 42, "Rh 4d": 23, "Pt 5d": 13, "Cu 3d": 4, "the rest": 18}, "states_at_the_fermi_level_per_eV_per_atom_of_its_element": {"Ti 3d": 0.48, "Rh 4d": 0.26, "Pt 5d": 0.14, "Cu 3d": 0.041}}, "structure": {"cell": {"a": 6.057}, "sites": [["Ti", "4a", 0, 0, 0], ["Rh", "4c", 0.25, 0.25, 0.25], ["Pt", "4d", 0.75, 0.75, 0.75], ["Cu", "4b", 0.5, 0.5, 0.5]], "relaxed_in": "r²SCAN", "starting_structure": "a calculated one from the Alexandria database"}, "ground_state": {"method": "r²SCAN", "program": "our DFT code", "energy_above_hull_meV_per_atom": 24, "magnetic_order": "none"}, "notes_on_the_results": {"notes": ["Within 1.5 eV of the Fermi level the density of states, per eV and atom and averaged over about 0.1 eV, is highest (2.19) at the lower end of that range. Within 1.5 eV of the Fermi level it is lowest (0.13) at −0.20 eV."]}, "run_times": {"this_property": ["Our DFT code, r²SCAN single point with density of states (4 atoms, 10×10×10 k-mesh, 19×19×19 k-mesh for the density of states): 32 s on 4 vCPUs (Intel Xeon)."]}}